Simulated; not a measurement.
{"formula": "C21H15BrO", "space_group": "P-1", "property": "orbital make-up of the electronic states", "method": {"name": "r²SCAN+rVV10, with Löwdin's projections of the states", "program": "our DFT code", "known_error": "In our tests on 61 crystals, our DFT code and VASP agreed within 0.05 eV on a centre and 1 point on a share nine times in ten, but another choice of orbitals often changes a share by 10 to 60% of itself, and typically moves a centre by 0.1 eV, or by 0.3 for an early metal's d and 0.7 for a metal's p."}, "notes": ["Our DFT code projects the states on free atoms' orbitals, made orthogonal by Löwdin's method, and our own script averages over energy, so counts and shares are approximate.", "A shell's centre is the mean energy of the middle 80% of its filled states, over all its element's atoms, and its marks are the means around their 10% and 90% points. Its count includes its share of the bonds, so a formally empty shell has one too.", "What a shell has below the lowest energy that is counted, as in the 2s bands of N, O and F, is left out, so its count can be short.", "Energies are from the valence-band top, and states are counted down to −12 eV. A shell may have gaps between its marks, so its centre is a mean and needn't be a level. Weight in a distant band can pull a mark far out, and the centre too.", "The shares of the highest filled and the lowest empty state are means over any states that are degenerate with them. Those within 0.3 eV can differ, since a flatter band nearby can outweigh that state.", "The rest of the states lies in shells that aren't named, such as most elements' outer s, or in no orbital, as between the atoms.", "These states are calculated without spin–orbit coupling, which would split Br 4p.", "The remaining notes are on the crystal's structure and ground state.", "In a crystal of molecules, the gap in r²SCAN+rVV10 was typically 35 to 45% narrower than by G₀W₀ in our tests."], "structure": {"cell": {"a": 8.778, "b": 9.193, "c": 10.295, "alpha": 72.41, "beta": 78.46, "gamma": 76.38}, "sites": [["C", "2i", 0.0092, 0.2126, 0.3374], ["C", "2i", 0.0319, 0.3026, 0.0886], ["C", "2i", 0.0546, 0.7024, 0.7819], ["C", "2i", 0.0429, 0.1816, 0.766], ["C", "2i", 0.1265, 0.2968, 0.686], ["C", "2i", 0.1254, 0.0348, 0.8245], ["C", "2i", 0.1625, 0.125, 0.3278], ["C", "2i", 0.1852, 0.2172, 0.078], ["C", "2i", 0.2404, 0.0341, 0.4461], ["C", "2i", 0.2483, 0.1271, 0.1967], ["C", "2i", 0.291, 0.2657, 0.6677], ["C", "2i", 0.29, 0.0028, 0.8038], ["C", "2i", 0.2977, 0.5336, 0.3316], ["C", "2i", 0.3185, 0.5287, 0.1955], ["C", "2i", 0.3352, 0.6563, 0.3645], ["C", "2i", 0.3775, 0.6474, 0.0919], ["C", "2i", 0.374, 0.1192, 0.7274], ["C", "2i", 0.3748, 0.9324, 0.4301], ["C", "2i", 0.3937, 0.7755, 0.2607], ["C", "2i", 0.4146, 0.7698, 0.1243], ["C", "2i", 0.4454, 0.9093, 0.2901], ["H", "2i", 0.0203, 0.6316, 1.0036], ["H", "2i", 0.0588, 0.7893, 0.562], ["H", "2i", 0.0853, 0.7941, 0.2165], ["H", "2i", 0.0633, 0.4123, 0.6407], ["H", "2i", 0.0612, 0.9448, 0.8873], ["H", "2i", 0.1879, 0.0498, 0.5469], ["H", "2i", 0.254, 0.2187, 0.9779], ["H", "2i", 0.2512, 0.4415, 0.4123], ["H", "2i", 0.2887, 0.4333, 0.1702], ["H", "2i", 0.3188, 0.6587, 0.4712], ["H", "2i", 0.3556, 0.3574, 0.6098], ["H", "2i", 0.3529, 0.8879, 0.8485], ["H", "2i", 0.3947, 0.6438, -0.0144], ["H", "2i", 0.4359, 0.8628, 0.5166], ["H", "2i", 0.4601, 0.862, 0.0433], ["O", "2i", 0.4004, 0.0499, 0.1834], ["Br", "2i", 0.2696, 0.5983, 0.7699]], "relaxed_in": "r²SCAN+rVV10", "starting_structure": "a measured one from the Crystallography Open Database"}, "values": {"filled_shells": {"C 2p": {"electrons_per_atom": 2.8, "centre_eV": -4.79, "lower_mark_eV": -9.4, "upper_mark_eV": -1.1}, "H 1s": {"electrons_per_atom": 0.7, "centre_eV": -5.89, "lower_mark_eV": -9.8, "upper_mark_eV": -3.1}, "O 2p": {"electrons_per_atom": 4.3, "centre_eV": -4.82, "lower_mark_eV": -9.4, "upper_mark_eV": -1.3}, "Br 4p": {"electrons_per_atom": 5.0, "centre_eV": -2.61, "lower_mark_eV": -5.6, "upper_mark_eV": -1.1}}, "shares_within_0.3_eV_of_the_valence_band_top_percent": {"C 2p": 72, "O 2p": 14, "Br 4p": 11, "the rest": 2}, "shares_within_0.3_eV_of_the_conduction_band_bottom_percent": {"C 2p": 92, "O 2p": 2, "H 1s": 1, "the rest": 6}, "shares_of_the_highest_filled_state_percent": {"C 2p": 75, "O 2p": 13, "Br 4p": 9, "the rest": 2}, "shares_of_the_lowest_empty_state_percent": {"C 2p": 91, "O 2p": 2, "H 1s": 1, "the rest": 6}}, "ground_state": {"method": "r²SCAN+rVV10", "program": "our DFT code", "energy_above_hull_meV_per_atom": 208, "magnetic_order": "none"}, "notes_on_the_results": {"notes": ["The remaining notes are on the crystal's structure and ground state.", "Its volume ends 7% smaller than in the measured structure from which it began. The calculation leaves out thermal and zero-point expansion."]}, "run_times": {"this_property": ["Our DFT code, r²SCAN+rVV10 single point with density of states (76 atoms, 3×3×3 k-mesh, 294-point k-mesh for the density of states): 5.0 min on 16 vCPUs (Intel Xeon)."]}}